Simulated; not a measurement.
{"formula": "C14H14Br2N6O", "space_group": "P-1", "property": "electric field gradients and quadrupole couplings", "method": {"name": "r²SCAN+rVV10", "program": "dft", "known_error": "In our tests on 74 crystals, 83 quadrupole couplings of various elements lay typically 10% from the measured ones, and within 25% four times in five, though small ones can be far off."}, "notes": ["The gradients are for atoms at rest. Vzz is the tensor's principal value of largest size. A coupling is the size of eQVzz/h, for the isotope's tabulated quadrupole moment Q (Stone, IAEA, INDC(NDS)-0833, 2021). A site's number counts its element's sites in the structure's order.", "Our tests had no ²H, and no ¹⁴N in a molecule. Where water or a CH₃, NH₃ or NH₄ group turns, a measured coupling is an average, and can be far smaller.", "The remaining notes are on the crystal's structure and ground state.", "In a crystal of molecules, the gap in r²SCAN+rVV10 was typically 35 to 45% narrower than by G₀W₀ in our tests."], "caution": "Some of these results are doubtful; see the notes after them.", "structure": {"cell": {"a": 6.962, "b": 7.538, "c": 16.258, "alpha": 99.14, "beta": 96.64, "gamma": 107.57}, "sites": [["C", "2i", 0.0109, 0.3708, 0.3327], ["C", "2i", 0.0124, 0.765, 0.6179], ["C", "2i", 0.0263, 0.412, 0.8322], ["C", "2i", 0.09, 0.6925, 0.7509], ["C", "2i", 0.1149, 0.6118, 0.8232], ["C", "2i", 0.1312, 0.9559, 0.6508], ["C", "2i", 0.2273, 0.2076, 0.0454], ["C", "2i", 0.205, 0.8876, 0.7782], ["C", "2i", 0.3207, 0.1071, 0.2385], ["C", "2i", 0.3408, 0.3283, 0.1283], ["C", "2i", 0.3711, 0.2749, 0.2075], ["C", "2i", 0.391, 0.1268, 0.3235], ["C", "2i", 0.4876, 0.4463, 0.2648], ["C", "2i", 0.4926, 0.6954, 0.625], ["H", "2i", 0.0706, 0.3155, 0.7864], ["H", "2i", 0.0631, 0.1842, 0.0406], ["H", "2i", 0.1021, 0.518, 0.3582], ["H", "2i", 0.1405, 0.6322, 0.179], ["H", "2i", 0.0776, 0.3968, 0.8958], ["H", "2i", 0.1478, 0.059, 0.6103], ["H", "2i", 0.2353, 0.9703, 0.198], ["H", "2i", 0.2496, 0.0691, 0.0376], ["H", "2i", 0.2807, 0.2753, -0.006], ["H", "2i", 0.3234, 0.7649, -0.0017], ["H", "2i", 0.4085, 0.0289, 0.8964], ["H", "2i", 0.3956, 0.2719, 0.7607], ["H", "2i", 0.3846, 0.684, 0.078], ["H", "2i", 0.4383, 0.6864, 0.5586], ["O", "2i", 0.3694, 0.7985, 0.06], ["N", "2i", 0.2277, 0.0193, 0.7306], ["N", "2i", 0.2344, 0.7466, 0.8869], ["N", "2i", 0.2866, 0.9144, 0.8606], ["N", "2i", 0.4317, 0.5138, 0.1375], ["N", "2i", 0.443, 0.5347, 0.6532], ["N", "2i", 0.4819, 0.4142, 0.7799], ["Br", "2i", 0.125, 0.3046, 0.4957], ["Br", "2i", 0.3347, 0.9131, 0.3757]], "relaxed_in": "r²SCAN+rVV10", "starting_structure": "a measured one from the Crystallography Open Database"}, "values": {"sites": {"C1": {"Vzz_1e21_V_per_m2": 3.23, "asymmetry": 0.09}, "C2": {"Vzz_1e21_V_per_m2": -2.8, "asymmetry": 0.82}, "C3": {"Vzz_1e21_V_per_m2": 0.98, "asymmetry": 0.18}, "C4": {"Vzz_1e21_V_per_m2": 1.65, "asymmetry": 0.16}, "C5": {"Vzz_1e21_V_per_m2": 1.67, "asymmetry": 0.88}, "C6": {"Vzz_1e21_V_per_m2": 2.74, "asymmetry": 0.75}, "C7": {"Vzz_1e21_V_per_m2": 0.97, "asymmetry": 0.15}, "C8": {"Vzz_1e21_V_per_m2": -1.79, "asymmetry": 0.64}, "C9": {"Vzz_1e21_V_per_m2": 3.12, "asymmetry": 0.13}, "C10": {"Vzz_1e21_V_per_m2": 1.7, "asymmetry": 0.89}, "C11": {"Vzz_1e21_V_per_m2": 1.6, "asymmetry": 0.1}, "C12": {"Vzz_1e21_V_per_m2": 3.05, "asymmetry": 0.94}, "C13": {"Vzz_1e21_V_per_m2": -1.81, "asymmetry": 0.56}, "C14": {"Vzz_1e21_V_per_m2": 2.71, "asymmetry": 0.66}, "H1": {"Vzz_1e21_V_per_m2": 2.77, "asymmetry": 0.04, "isotope": "2H", "quadrupole_coupling_size_MHz": 0.191, "highest_NQR_line_MHz": 0.145}, "H2": {"Vzz_1e21_V_per_m2": 2.75, "asymmetry": 0.03, "isotope": "2H", "quadrupole_coupling_size_MHz": 0.19, "highest_NQR_line_MHz": 0.144}, "H3": {"Vzz_1e21_V_per_m2": 2.87, "asymmetry": 0.05, "isotope": "2H", "quadrupole_coupling_size_MHz": 0.199, "highest_NQR_line_MHz": 0.151}, "H4": {"Vzz_1e21_V_per_m2": 2.79, "asymmetry": 0.04, "isotope": "2H", "quadrupole_coupling_size_MHz": 0.193, "highest_NQR_line_MHz": 0.146}, "H5": {"Vzz_1e21_V_per_m2": 2.83, "asymmetry": 0.04, "isotope": "2H", "quadrupole_coupling_size_MHz": 0.196, "highest_NQR_line_MHz": 0.149}, "H6": {"Vzz_1e21_V_per_m2": 2.77, "asymmetry": 0.09, "isotope": "2H", "quadrupole_coupling_size_MHz": 0.191, "highest_NQR_line_MHz": 0.148}, "H7": {"Vzz_1e21_V_per_m2": 2.84, "asymmetry": 0.05, "isotope": "2H", "quadrupole_coupling_size_MHz": 0.196, "highest_NQR_line_MHz": 0.15}, "H8": {"Vzz_1e21_V_per_m2": 2.76, "asymmetry": 0.03, "isotope": "2H", "quadrupole_coupling_size_MHz": 0.19, "highest_NQR_line_MHz": 0.144}, "H9": {"Vzz_1e21_V_per_m2": 2.81, "asymmetry": 0.03, "isotope": "2H", "quadrupole_coupling_size_MHz": 0.194, "highest_NQR_line_MHz": 0.147}, "H10": {"Vzz_1e21_V_per_m2": 3.22, "asymmetry": 0.14, "isotope": "2H", "quadrupole_coupling_size_MHz": 0.222, "highest_NQR_line_MHz": 0.174}, "H11": {"Vzz_1e21_V_per_m2": 2.27, "asymmetry": 0.26, "isotope": "2H", "quadrupole_coupling_size_MHz": 0.157, "highest_NQR_line_MHz": 0.128}, "H12": {"Vzz_1e21_V_per_m2": 2.54, "asymmetry": 0.23, "isotope": "2H", "quadrupole_coupling_size_MHz": 0.176, "highest_NQR_line_MHz": 0.142}, "H13": {"Vzz_1e21_V_per_m2": 3.23, "asymmetry": 0.13, "isotope": "2H", "quadrupole_coupling_size_MHz": 0.223, "highest_NQR_line_MHz": 0.175}, "H14": {"Vzz_1e21_V_per_m2": 2.79, "asymmetry": 0.08, "isotope": "2H", "quadrupole_coupling_size_MHz": 0.193, "highest_NQR_line_MHz": 0.148}, "O": {"Vzz_1e21_V_per_m2": -12.3, "asymmetry": 0.84, "isotope": "17O", "quadrupole_coupling_size_MHz": 7.63, "highest_NQR_line_MHz": 2.07}, "N1": {"Vzz_1e21_V_per_m2": -7.81, "asymmetry": 0.02, "isotope": "14N", "quadrupole_coupling_size_MHz": 3.86, "highest_NQR_line_MHz": 2.91}, "N2": {"Vzz_1e21_V_per_m2": -8.63, "asymmetry": 0.7, "isotope": "14N", "quadrupole_coupling_size_MHz": 4.27, "highest_NQR_line_MHz": 3.94}, "N3": {"Vzz_1e21_V_per_m2": -6.89, "asymmetry": 0.93, "isotope": "14N", "quadrupole_coupling_size_MHz": 3.4, "highest_NQR_line_MHz": 3.35}, "N4": {"Vzz_1e21_V_per_m2": -8.51, "asymmetry": 0.77, "isotope": "14N", "quadrupole_coupling_size_MHz": 4.21, "highest_NQR_line_MHz": 3.96}, "N5": {"Vzz_1e21_V_per_m2": -8.57, "asymmetry": 0.09, "isotope": "14N", "quadrupole_coupling_size_MHz": 4.24, "highest_NQR_line_MHz": 3.27}, "N6": {"Vzz_1e21_V_per_m2": -7.15, "asymmetry": 0.81, "isotope": "14N", "quadrupole_coupling_size_MHz": 3.54, "highest_NQR_line_MHz": 3.37}, "Br1": {"Vzz_1e21_V_per_m2": 77.2, "asymmetry": 0.08, "Vzz_axis": "towards a neighbouring C", "isotope": "79Br", "quadrupole_coupling_size_MHz": 576, "highest_NQR_line_MHz": 288}, "Br2": {"Vzz_1e21_V_per_m2": 75.9, "asymmetry": 0.06, "Vzz_axis": "towards a neighbouring C", "isotope": "79Br", "quadrupole_coupling_size_MHz": 567, "highest_NQR_line_MHz": 284}}}, "ground_state": {"method": "r²SCAN+rVV10", "program": "dft", "energy_above_hull_meV_per_atom": 280, "magnetic_order": "none"}, "notes_on_the_results": {"notes": ["By Löwdin's projections, Br1's p orbital along the axis of Vzz holds 1.17 electrons, and the two across it 1.94 each on average; Br2's p orbital along the axis of Vzz holds 1.20 electrons, and the two across it 1.95 each on average. These counts move charge from anions to cations, so they compare only between sites with like neighbours, and to about 0.03 electron. In our tests such counts followed large changes of a gradient, but not always those of about 10%.", "Where the asymmetry is near 1, Vzz's sign and axis say little."]}, "run_times": {"this_property": ["r²SCAN+rVV10 single point with electric field gradients (74 atoms, 50 k-points): 44 s on 16 vCPUs (Intel Xeon).", "r²SCAN+rVV10 single point (74 atoms, 50 k-points): 58 s on 16 vCPUs (Intel Xeon).", "Together these used 27 vCPU-minutes."]}}